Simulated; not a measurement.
{"formula": "CoTiO3", "space_group": "R-3", "property": "relaxed structure and ground state", "method": {"name": "PBE", "program": "dft", "in_general": "The crystal is relaxed with density functional theory in a plane-wave PAW code, using PBE, a GGA functional, with spin. DFT starts from a learned potential's guess (PET-MAD or PET-OMat) where that lies near the starting structure, and from the starting structure too where the guess goes far. A few collinear magnetic orders are tried wherever a moment survives, and the relaxation keeps the starting symmetry unless such an order lowers it. All this is at 0 K, for perfectly ordered crystals, without zero-point energy, spin–orbit coupling, a Hubbard U or long-range dispersion forces."}, "values": {"volume_Å3_per_atom": 10.36, "density_g_per_cm3": 4.96, "formation_energy_eV_per_atom": -2.079, "band_gap_eV": 0.14, "least_direct_gap_eV": 0.22, "magnetic_order": "antiferromagnetic", "net_spin_moment_μB_per_formula_unit": 0.0, "largest_atomic_spin_moment_μB": 2.43}, "structure": {"cell": {"a": 5.063, "c": 13.997}, "sites": [["Co", "6c", 0, 0, 0.1476], ["Ti", "6c", 0, 0, 0.3552], ["O", "18f", 0.018, 0.3663, 0.9202]], "relaxed_in": "PBE", "starting_structure": "a measured one from the Crystallography Open Database", "before_relaxation": {"space_group": "R-3", "cell": {"a": 5.065, "c": 13.92}, "sites": [["Co", "6c", 0, 0, 0.1451], ["Ti", "6c", 0, 0, 0.3535], ["O", "18f", 0.0203, 0.3777, 0.9217]]}}, "measured": ["Measured at an unlisted temperature: a = 5.065 Å and c = 13.920 Å (Newnham et al., Acta Crystallographica 17, 240, 1964; COD 2310633). The relaxed volume is 0.5% larger. In the measured cell, the relaxed fractional coordinates put every atom within 0.06 Å of its measured place."], "notes_on_the_results": {"notes": ["Relaxed CoTiO₃: space group R-3, 10 atoms in the primitive cell, 10.36 Å³ per atom, 4.96 g/cm³", "Neighbours: Co has 6 O (3 at 2.04 and 3 at 2.15 Å) [CoO₆ octahedron, angles 78 to 100°]. Ti has 6 O (3 at 1.88 and 3 at 2.11 Å) [TiO₆ octahedron, uneven bonds, angles 80 to 103°]. O has 2 Ti at 1.88 and 2.11 Å and 2 Co at 2.04 and 2.15 Å. The shortest Co–Ti distance is 2.91 Å, Co–Co 2.97 Å and Ti–Ti 2.99 Å.", "Formation energy: −2.079 eV per atom, from ferromagnetic hcp Co (space group P6_3/mmc), hcp Ti (space group P6_3/mmc) and O₂ molecules.", "Magnetism: antiferromagnetic, with no net moment. Spins are parallel out to 2.97 Å, and opposed in all of the Co–Co pairs at 4.13 Å and in none at 5.06 Å. The spins form alternating (001) layers, 4.7 Å apart. The moments within atomic spheres, whose radii are about 0.4 of each atom's shortest bond and so grow with it, are Co ±2.43, Ti ±0.06, O ±0.08 μB.", "This is the lowest state found from ten collinear starts. On the structure relaxed from parallel spins, rougher runs with fewer k-points give the states these energies in meV per Co, by the share of Co–Co pairs that are opposed: this order (none at 2.97 Å and all at 4.13 Å), −6.1; parallel, 0; 1/3 at 2.97 Å and half at 4.13 Å, +17.2; 1/3 at 2.97 Å and none at 4.13 Å, +17.2; all at 2.97 Å and all at 4.13 Å, +63. With the full k-points, and relaxed only where that promised a gain, this state lies 6.3 meV per Co below parallel spins. This order promised next to none, so its structure is the one to which the parallel start relaxed. The list leaves out further states, from +18.9 up.", "Band gap (PBE): 0.14 eV, indirect. The least direct gap is 0.22 eV. That is in the zone of the magnetic cell, which is twice as large as the crystal's primitive cell and folds its bands."]}, "run_times": {"this_calculation": ["PBE single point, 8 runs: from 3 s (10 atoms, 6×6×6 k-mesh, light settings) to 33 s (10 atoms, 256 k-points, spin-polarised, light settings) on 4 vCPUs (Intel Xeon), summing to 2.1 min.", "PBE single point, 7 runs (spin-polarised): from 7 s (20 atoms, 108 k-points, light settings) to 32 s (10 atoms, 10×10×10 k-mesh) on 16 vCPUs (Intel Xeon), summing to 2.4 min.", "PBE relaxation, 2 runs (10 atoms, 432 k-points): 19 s (10 steps) and 29 s (spin-polarised, 7 steps) on 16 vCPUs (Intel Xeon).", "PBE single point with band energies, 2 runs (20 atoms, 500 k-points, spin-polarised): 46 s (bands at 26 k-points) and 82 s (bands at 119 k-points) on 16 vCPUs (Intel Xeon).", "Together these used 93 vCPU-minutes."]}}